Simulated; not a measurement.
{"material": "amorphous SiO₂/largely crystalline HfO₂ with an oxide layer of Pa", "family": "dipole layers between amorphous silica and largely crystalline hafnia", "design": {"dopant": "Pa", "codopant": null, "share": 50}, "added_cations_1e14_per_cm2": {"Pa": 7.26}, "method": "Learned potentials made this structure. NEP89 quenched the two films, and PET-MAD relaxed them, and then, with every mass set to 25 u, melted the middle of the stack at 5000 K, held it at 3200 K for 4.5 ps, cooled it to 1400 K in 9 ps and then to 100 K, and relaxed it. r²SCAN at 500 eV (PAW, Γ point, dipole correction) then relaxed it for up to 12 steps, towards 0.12 eV/Å. Atoms tagged 0 stayed where the potentials put them, and those tagged 2 moved as one body. The undoped stacks' and crystalline oxides' values were calculated beforehand in the DFT code, with the same PAW files. A threshold shift is the vacuum step of a blank, which is the same stack with a layer of HfO₂, less this stack's.", "check_against_measurements": "This method missed its check: for six elements, differences between mean shifts were 0.32 V off, where 0.25 was allowed and predicting no change gives 0.44. That supports a large change's direction, and not its size. The other quantities are unchecked. No measured shift was compared for Pa.", "limits": "There is no silicon channel, gate metal or fixed charge, and the layer was put at the interface by hand. The potentials have no explicit long-range electrostatics. PET-MAD's energies favour large dipoles more than r²SCAN's do, so it probably exaggerates differences between layers. The slab's free faces can set its gap. The melt's height is fixed by an assumed volume for each oxide, which the added thickness mostly repeats.", "note": "This is one small glass. Its step scatters from glass to glass by 0.6 to 1.2 V, depending on the layer, so only the mean of many is a prediction. A state's shares are as the DFT code divides it among the atoms, and another division would give other shares.", "zero_of_the_shifts": "The blank only adds HfO₂ to HfO₂, which should shift nothing, yet its vacuum step lies 0.26 ± 0.05 V from that of the stack with no layer, for an unknown cause. So the zero of these shifts is unsure by about that much, and those from the blank were mostly more negative than the measured ones.", "threshold_shift_of_all_cells_V": {"mean": -0.263, "standard_error": 0.056, "cells": 127, "mean_from_the_stack_with_no_layer": 0.001}, "r2SCAN": {"vacuum_step_hafnia_less_silica_eV": -1.04, "slab_gap_eV": 2.795, "highest_filled_state_shares": {"O": 0.92, "Si": 0.01, "Hf": 0.01, "Pa": 0.06}, "lowest_empty_state_shares": {"O": 0.09, "Si": 0.0, "Hf": 0.0, "Pa": 0.91}, "threshold_shift_V": 0.306, "largest_force_left_eV_per_angstrom": 0.091, "dopants": {"Pa": {"effective_coordination_number": 5.26, "oxygen_bond_angstrom": 2.184, "share_of_its_oxygens_on_Si": 0.38, "share_of_its_oxygens_on_Hf": 0.34}}, "Si_O_Si_bridges": 39, "oxygens_on_one_Si": 18, "O_O_bonds": 0}, "structure_from_the_learned_potentials": {"cell_angstrom": [10.5, 10.5, 30.0], "elements": "O O Si O O O O O O O Si O O O Si Si O O Si Si O O Si Si O O Si O Si Si O Si Si Si Si Si O Si Si O Si O Si O O O O O Si O O O O O O Si O O O O O O O Si O O Si O O O O O O Hf Hf Hf O O O Hf O O O O O Hf O O O Hf Hf Hf O O O Hf O O O O O Hf O O O O O O O Hf O O O O Hf O Hf O O Hf Hf O O O Hf O O O O O Hf O Hf Hf Hf Hf O Hf O O O Hf O Hf O O O Pa O O O Pa O O Pa O Pa O O O O Pa O O Pa O Pa O O O Pa O", "tags": "1010001011010010111101101000001110001111111110101111000010000010000101112211222121112211111212222121121221212212111112122111222222211112111222211111111111111111111111111111", "positions_angstrom": [[8.581, 8.741, 10.12], [10.096, 2.97, 6.148], [0.826, 0.038, 11.404], [10.276, 7.886, 8.271], [8.275, 9.634, 7.628], [0.673, 5.413, 7.39], [8.243, 4.89, 10.477], [6.567, 9.819, 5.483], [1.039, 6.259, 9.83], [9.578, 5.089, 18.786], [7.968, 6.648, 6.497], [7.787, 9.476, 17.931], [10.433, 0.871, 7.693], [6.603, 4.826, 8.489], [8.721, 9.22, 11.662], [10.237, 1.318, 6.138], [4.747, 3.58, 13.288], [3.518, 0.212, 16.982], [7.882, 1.691, 11.884], [1.422, 4.968, 10.713], [8.426, 7.992, 5.641], [3.803, 2.411, 11.206], [5.15, 3.123, 11.808], [3.906, 7.888, 8.047], [10.279, 9.47, 12.027], [9.047, 0.356, 5.514], [1.273, 0.52, 8.524], [5.052, 3.951, 6.668], [8.095, 9.594, 6.015], [8.754, 8.41, 8.58], [5.66, 4.302, 10.846], [3.592, 7.974, 11.147], [3.15, 2.715, 9.763], [2.573, 0.771, 5.984], [4.541, 2.48, 7.118], [5.128, 10.182, 6.148], [4.274, 6.685, 11.809], [6.464, 8.556, 18.121], [6.873, 5.278, 15.197], [6.042, 1.134, 15.712], [6.715, 5.289, 10.093], [4.434, 9.162, 11.989], [3.421, 10.075, 12.952], [2.57, 4.224, 9.844], [1.739, 5.159, 12.281], [2.347, 10.496, 7.419], [7.924, 0.106, 11.782], [4.578, 6.407, 7.898], [9.222, 3.695, 10.096], [0.099, 3.986, 10.926], [6.57, 6.768, 10.686], [8.556, 2.31, 10.541], [7.896, 7.128, 8.066], [5.435, 1.147, 6.83], [3.135, 2.264, 6.322], [9.962, 4.317, 7.11], [0.327, 1.5, 11.898], [4.354, 2.448, 8.725], [2.32, 7.533, 7.808], [6.473, 6.124, 6.14], [8.878, 5.3, 6.387], [1.109, 0.936, 5.303], [3.927, 8.346, 9.598], [0.96, 6.769, 8.284], [9.624, 3.639, 8.557], [4.681, 8.892, 7.033], [5.628, 5.337, 7.291], [1.907, 1.828, 9.256], [3.78, 10.468, 5.224], [3.218, 7.992, 16.982], [4.258, 0.641, 13.822], [0.846, 10.145, 9.804], [5.772, 5.595, 22.765], [7.027, 2.093, 24.347], [8.488, 3.394, 19.255], [5.72, 2.296, 20.634], [8.495, 5.597, 22.952], [5.773, 2.094, 22.764], [5.735, 0.344, 24.721], [1.253, 8.032, 17.742], [5.733, 7.35, 24.721], [5.254, 9.56, 18.732], [2.389, 8.997, 19.306], [1.969, 2.064, 14.221], [0.48, 3.846, 24.713], [9.612, 7.346, 23.24], [6.368, 7.364, 19.27], [10.234, 7.368, 21.114], [4.042, 5.335, 18.83], [3.367, 0.284, 19.143], [0.854, 9.189, 20.684], [7.029, 9.092, 24.347], [4.465, 2.101, 19.152], [3.248, 2.096, 22.961], [5.776, 9.091, 22.763], [9.61, 3.846, 23.239], [0.481, 0.345, 24.714], [4.586, 7.325, 21.162], [8.497, 9.095, 22.953], [1.661, 3.924, 20.298], [9.94, 0.257, 21.129], [4.359, 7.348, 23.251], [3.663, 6.887, 14.556], [8.177, 7.344, 24.77], [2.922, 3.846, 24.773], [2.865, 4.495, 14.951], [5.734, 3.848, 24.722], [6.761, 4.16, 20.044], [8.174, 3.846, 24.765], [1.772, 9.094, 24.346], [8.315, 3.261, 17.276], [0.48, 7.346, 24.714], [10.396, 9.353, 18.942], [8.277, 5.916, 15.832], [0.752, 2.018, 20.546], [10.008, 2.649, 15.435], [8.715, 0.011, 19.407], [0.523, 5.59, 22.757], [2.349, 0.092, 11.898], [1.773, 5.593, 24.345], [7.029, 5.596, 24.346], [7.359, 1.627, 19.721], [4.737, 0.316, 21.014], [9.682, 3.768, 21.05], [9.61, 0.346, 23.241], [3.245, 9.098, 22.961], [2.921, 0.346, 24.776], [3.246, 5.597, 22.959], [0.52, 2.094, 22.759], [8.176, 0.344, 24.768], [4.361, 0.346, 23.252], [9.829, 1.841, 19.126], [5.33, 5.63, 20.287], [2.979, 3.503, 18.734], [5.703, 8.993, 20.701], [4.362, 3.848, 23.25], [1.244, 6.577, 18.98], [6.03, 7.417, 12.554], [1.368, 6.493, 16.153], [0.522, 9.091, 22.759], [8.493, 2.095, 22.952], [1.774, 2.095, 24.345], [2.92, 7.346, 24.774], [0.287, 5.53, 20.417], [6.317, 2.028, 11.942], [0.071, 4.897, 14.415], [1.975, 1.737, 18.827], [4.583, 9.511, 15.69], [2.002, 0.415, 20.894], [6.169, 8.117, 16.612], [7.541, 9.494, 20.606], [3.952, 2.627, 14.976], [10.362, 7.69, 14.09], [2.074, 7.96, 11.696], [3.565, 5.861, 16.448], [8.648, 10.256, 15.164], [7.957, 1.88, 15.5], [5.784, 8.779, 14.226], [5.627, 5.486, 16.197], [6.995, 3.694, 14.936], [8.617, 2.258, 13.221], [0.402, 3.046, 13.384], [4.481, 3.912, 21.126], [8.004, 8.223, 12.705], [8.568, 8.223, 15.235], [2.723, 9.207, 14.149], [1.755, 7.01, 13.676], [6.659, 6.091, 13.82], [1.457, 4.117, 17.42], [3.973, 3.358, 16.914], [10.24, 4.811, 16.557], [9.905, 7.983, 16.733]]}, "structure_after_r2SCAN": {"cell_angstrom": [10.5, 10.5, 30.0], "elements": "O O Si O O O O O O O Si O O O Si Si O O Si Si O O Si Si O O Si O Si Si O Si Si Si Si Si O Si Si O Si O Si O O O O O Si O O O O O O Si O O O O O O O Si O O Si O O O O O O Hf Hf Hf O O O Hf O O O O O Hf O O O Hf Hf Hf O O O Hf O O O O O Hf O O O O O O O Hf O O O O Hf O Hf O O Hf Hf O O O Hf O O O O O Hf O Hf Hf Hf Hf O Hf O O O Hf O Hf O O O Pa O O O Pa O O Pa O Pa O O O O Pa O O Pa O Pa O O O Pa O", "tags": "1010001011010010111101101000001110001111111110101111000010000010000101112211222121112211111212222121121221212212111112122111222222211112111222211111111111111111111111111111", "positions_angstrom": [[8.604, 8.724, 10.129], [10.096, 2.97, 6.148], [0.932, -0.052, 11.4], [10.276, 7.886, 8.271], [8.275, 9.634, 7.628], [0.673, 5.413, 7.39], [8.157, 4.597, 10.558], [6.567, 9.819, 5.483], [1.027, 6.25, 9.834], [10.071, 4.844, 18.738], [7.968, 6.648, 6.497], [8.287, 9.309, 17.858], [10.433, 0.871, 7.693], [6.603, 4.826, 8.489], [8.821, 9.106, 11.685], [10.237, 1.318, 6.138], [5.116, 3.294, 13.226], [3.892, -0.007, 16.941], [7.973, 1.551, 11.794], [1.444, 4.933, 10.65], [8.426, 7.992, 5.641], [3.791, 2.367, 11.185], [5.239, 2.976, 11.661], [3.906, 7.888, 8.047], [10.377, 9.398, 12.014], [9.047, 0.356, 5.514], [1.273, 0.52, 8.524], [5.052, 3.951, 6.668], [8.095, 9.594, 6.015], [8.754, 8.41, 8.58], [5.549, 4.277, 10.78], [3.733, 7.868, 11.181], [3.144, 2.701, 9.74], [2.573, 0.771, 5.984], [4.541, 2.48, 7.118], [5.128, 10.182, 6.148], [4.383, 6.604, 11.965], [6.949, 8.394, 18.008], [7.237, 5.11, 15.26], [6.389, 0.929, 15.609], [6.711, 5.192, 10.102], [4.557, 9.098, 11.946], [3.547, 9.928, 12.959], [2.577, 4.216, 9.754], [1.872, 5.004, 12.203], [2.347, 10.496, 7.419], [7.981, -0.041, 11.912], [4.578, 6.407, 7.898], [9.253, 3.545, 10.09], [0.119, 3.955, 10.905], [6.665, 6.662, 10.736], [8.797, 2.057, 10.478], [7.896, 7.128, 8.066], [5.435, 1.147, 6.83], [3.135, 2.264, 6.322], [9.962, 4.317, 7.11], [0.493, 1.441, 11.872], [4.354, 2.448, 8.725], [2.32, 7.533, 7.808], [6.473, 6.124, 6.14], [8.878, 5.3, 6.387], [1.109, 0.936, 5.303], [3.982, 8.241, 9.625], [0.96, 6.769, 8.284], [9.624, 3.639, 8.557], [4.681, 8.892, 7.033], [5.628, 5.337, 7.291], [1.882, 1.836, 9.252], [3.78, 10.468, 5.224], [3.688, 7.791, 17.031], [4.379, 0.485, 13.855], [0.942, 10.093, 9.796], [6.33, 5.322, 22.708], [7.584, 1.82, 24.29], [8.985, 3.135, 19.211], [6.208, 2.026, 20.566], [9.053, 5.325, 22.895], [6.33, 1.821, 22.708], [6.292, 0.072, 24.664], [1.692, 7.822, 17.717], [6.291, 7.077, 24.664], [5.742, 9.366, 18.653], [2.873, 8.745, 19.272], [2.23, 2.191, 14.072], [1.038, 3.573, 24.656], [10.169, 7.073, 23.183], [6.867, 7.181, 19.132], [10.769, 7.105, 21.053], [4.508, 5.078, 18.81], [3.861, 0.036, 19.085], [1.368, 8.95, 20.648], [7.586, 8.819, 24.29], [4.947, 1.865, 19.073], [3.805, 1.824, 22.904], [6.333, 8.818, 22.706], [10.167, 3.573, 23.182], [1.038, 0.072, 24.657], [5.149, 7.057, 21.103], [9.054, 8.822, 22.896], [2.17, 3.68, 20.257], [10.468, -0.0, 21.074], [4.917, 7.076, 23.194], [4.176, 6.86, 14.691], [8.734, 7.071, 24.713], [3.479, 3.573, 24.716], [3.417, 4.476, 14.852], [6.291, 3.575, 24.665], [7.259, 3.904, 19.964], [8.732, 3.573, 24.708], [2.329, 8.822, 24.289], [8.832, 3.078, 17.223], [1.037, 7.073, 24.657], [10.888, 9.092, 18.896], [8.711, 5.69, 15.75], [1.253, 1.767, 20.503], [10.239, 2.588, 15.222], [9.218, -0.231, 19.359], [1.08, 5.317, 22.7], [2.429, -0.054, 11.958], [2.331, 5.321, 24.288], [7.586, 5.323, 24.289], [7.859, 1.384, 19.658], [5.266, 0.062, 20.947], [10.2, 3.506, 20.985], [10.168, 0.074, 23.184], [3.802, 8.825, 22.904], [3.478, 0.074, 24.719], [3.803, 5.324, 22.902], [1.077, 1.821, 22.702], [8.734, 0.072, 24.711], [4.918, 0.074, 23.195], [10.33, 1.582, 19.073], [5.833, 5.354, 20.232], [3.442, 3.247, 18.68], [6.234, 8.738, 20.625], [4.919, 3.575, 23.192], [1.739, 6.314, 18.89], [6.218, 7.218, 12.672], [1.845, 6.318, 16.121], [1.079, 8.818, 22.702], [9.05, 1.822, 22.895], [2.331, 1.822, 24.288], [3.477, 7.073, 24.717], [0.798, 5.272, 20.356], [6.427, 1.904, 11.522], [0.589, 4.816, 14.428], [2.449, 1.5, 18.778], [4.88, 9.254, 15.622], [2.526, 0.177, 20.836], [6.673, 8.046, 16.464], [8.065, 9.251, 20.564], [4.218, 2.491, 14.905], [10.81, 7.542, 14.089], [2.227, 7.773, 11.773], [4.02, 5.682, 16.509], [9.067, 10.103, 15.118], [8.239, 1.706, 15.436], [6.059, 8.717, 14.082], [6.094, 5.423, 16.35], [7.206, 3.514, 15.047], [8.659, 2.185, 13.14], [0.563, 3.016, 13.26], [5.007, 3.65, 21.074], [8.246, 8.018, 12.731], [9.038, 8.077, 15.176], [2.965, 8.969, 14.149], [2.204, 6.724, 13.716], [6.94, 5.881, 13.869], [1.897, 3.924, 17.347], [4.378, 3.227, 16.832], [10.657, 4.641, 16.543], [10.318, 7.717, 16.691]]}, "run_times": ["melt and quench of 2 cells with the learned potential PET-MAD, 64 runs (172 atoms): 2,159 to 5,336 s each on 4 vCPUs (AMD EPYC, Intel Xeon).", "r²SCAN relaxation, 128 runs (172 atoms): 265 to 5,356 s each on 16 vCPUs (AMD EPYC, Intel Xeon).", "HSE06 single point, 4 runs (172 atoms): 489 to 1,378 s each on 16 vCPUs (AMD EPYC, Intel Xeon)."]}